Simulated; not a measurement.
{"formula": "PbZrO3", "space_group": "Pbam", "property": "point defect", "of": {"defect": "Nb on Zr's site"}, "method": {"name": "HSE06 supercell at one k-point, with the atoms relaxed from where r²SCAN left them after a search in PBEsol, and corrected for its size, with r²SCAN's changes of energy in a larger supercell of 160 atoms", "program": "VASP 6.6.1, with our DFT code for the band gap and the permittivities, and pydefect 0.10.1 for the correction", "known_error": "Twenty donors' levels were 0.13 eV from measured ones on average, but the eight deeper than 0.1 eV were 0.3 off and the worst 1.2; those tests had no larger supercell and no relaxation in the hybrid."}, "notes": ["Charges from +1 to −3 were calculated, in a supercell of 80 atoms whose images lie 10.1 Å apart. There, at one mean-value k-point, away from Γ, VASP relaxed 45 defect structures with PBEsol, and then, with r²SCAN, the best at each charge that the defect held. A relaxation stops, often at its first step in the second functional, once it is predicted to gain under 4 meV more in the first or 8 meV in the second, and that gain is counted. One that runs out of steps may have up to 50 meV left. The size correction (after Kumagai and Oba) uses a static permittivity of 45 to 153 by axis.", "Only the nearest neighbours are listed, so longer bonds may be left out.", "In such a compound of Pb, HSE06's gap may be too wide as well as too narrow, and the levels' depths err with it.", "The remaining notes are on the crystal's structure and ground state.", "The gap in r²SCAN is typically 20 to 30% too narrow, by our tests.", "With spin–orbit coupling a gap in r²SCAN is usually too narrow, so it needn't be nearer the real one than the gap without."], "caution": "Some of these results are doubtful; see the notes after them.", "values": {"host_band_gap_eV": 3.89, "stable_charges": null, "transition_levels": [{"charges": "+1/0", "above_valence_band_eV": 3.26, "below_conduction_band_eV": 0.62}, {"charges": "0/-2", "above_valence_band_eV": null, "below_conduction_band_eV": null}, {"charges": "-2/-3", "above_valence_band_eV": 3.7, "below_conduction_band_eV": 0.19}], "capture_of_a_carrier": {"charge_before": 0, "captures": "hole", "zero_phonon_line_eV": 3.26, "relaxation_energy_eV": 0.97, "mean_phonon_energy_meV": 79, "huang_rhys_factor": 12.2, "classical_barrier_to_nonradiative_capture_eV": 1.37, "emission_peak_if_radiative_eV": 2.3, "emission_width_at_300_K_eV": 0.68}}, "structure": {"cell": {"a": 5.917, "b": 11.825, "c": 8.221}, "sites": [["Pb", "4g", 0.2027, 0.1302, 0], ["Pb", "4h", 0.1936, 0.1243, 0.5], ["Zr", "8i", 0.2397, 0.3762, 0.2504], ["O", "4e", 0, 0, 0.2964], ["O", "4f", 0, 0.5, 0.269], ["O", "4g", 0.1987, 0.9031, 0], ["O", "4h", 0.2233, 0.8444, 0.5], ["O", "8i", 0.0328, 0.2383, 0.2205]], "relaxed_in": "r²SCAN", "starting_structure": "a measured one from the Crystallography Open Database"}, "ground_state": {"method": "r²SCAN", "program": "our DFT code", "energy_above_hull_meV_per_atom": 34, "magnetic_order": "none"}, "notes_on_the_results": {"notes": ["VASP then relaxed the perfect cell and six of the defect's structures in HSE06, on the same lattice. The perfect cell's atoms moved by up to 0.04 Å, which gained 0.04 eV, and the defect's structures were given the same moves beforehand. The valence-band top is the perfect cell's highest level, moved by r²SCAN's step from its k-point to the true top. The gap of 3.89 eV is HSE06's by our DFT code on r²SCAN's structure, plus the 0.03 eV by which relaxing widened it at the cell's k-point. These values leave out spin–orbit coupling, which narrows the ground state's gap by 0.29 eV.", "The study in r²SCAN has these doubts. The closed shell at a charge of −1 came out unstable beside a stable open one, from whose structure it wasn't started. So a lower form or spin of it may have been missed, and its energy and levels aren't settled. The hybrid started only from its structures, so a level beside a charge of −1 isn't settled here either.", "With r²SCAN, VASP also relaxed the states that are stable or nearly so in a larger supercell, of 160 atoms whose images lie 14.4 Å apart, and corrected them likewise. That changed their energies by +0.01 eV at +1, 0.00 eV at 0, +0.07 eV at −1, +0.06 eV at −2 and +0.19 eV at −3. HSE06 wasn't run in that cell, and its energies at those charges are given the same changes. A still larger cell might move a level by up to as much again, either way.", "As the Fermi level rises through the gap, the defect's charge seems to go from +1 to 0, then −2, then −3. (+1/0) lies 3.26 eV above the valence-band top and 0.62 eV below the conduction-band bottom. (0/−2) isn't settled, and came out 3.61 eV above the valence-band top and 0.28 eV below the conduction-band bottom. It takes more than one electron at once (negative U), and there the charge −1 lies 0.34 eV higher. (−2/−3) lies 3.70 eV above the valence-band top and 0.19 eV below the conduction-band bottom.", "Counting from the valence-band top, the study from r²SCAN's energies, in HSE06's gap of 3.86 eV on r²SCAN's structure, has (+1/0) at 2.96 eV; (0/−2) unsettled at 3.71 eV; (−2/−3) at 3.73 eV. That study's energy at a charge of 0 isn't plain r²SCAN's, whose self-interaction tends to spread a carrier. The trapped electron's energy is taken from its orbital, as calculated in the same structure without that carrier. Not all of that study's levels are settled.", "At a charge of +1, it has 6 O at 1.92 to 2.19 Å, where Zr had 6 O at 2.04 to 2.22 Å. At a charge of 0, with one unpaired electron and 87% of the atoms' spin on one Nb, it has 6 O at 1.94 to 2.17 Å, where Zr had 6 O at 2.04 to 2.22 Å. At a charge of −2, with one unpaired electron and 79% of the atoms' spin on one Nb, it has 6 O at 2.04 to 2.26 Å, where Zr had 6 O at 2.04 to 2.22 Å, and lies 0.3 Å off the site, and one O atom has moved 1.2 Å off its site. At a charge of −3, it has 6 O at 2.02 to 2.36 Å, where Zr had 6 O at 2.04 to 2.22 Å, and lies 0.4 Å off the site, and 2 O atoms have moved 0.7 to 0.9 Å off their sites.", "The defect's own relaxation in HSE06 gained 0.01 eV at +1, 0.01 eV at 0, 0.03 eV at −1, 0.03 eV at −2 and 0.15 eV at −3. With self-interaction taken out, the study in r²SCAN traps an electron 0.89 eV from the conduction-band bottom, at a charge of 0. Methods can differ by half an eV or more on such a carrier, even on one structure.", "At a charge of 0 the defect can capture a hole from the valence-band top, which frees 3.26 eV. The atoms then move, by 2.8 amu^½ Å in mass-weighted distance, and give 0.97 eV to phonons, so the emission peaks at 2.30 eV. Of that relaxation, 0.31 eV is the correction for the cell's size, mostly for the ions' polarisation beyond it. The motion and its forces are only those within the cell. By the forces that set off that motion, the phonons' mean energy is 79 meV, and so the Huang–Rhys factor is 12. That makes the band 0.65 eV wide at half its height in the cold, and 0.68 eV at 300 K. The two states' parabolas cross 1.4 eV up, which is the classical barrier to capture without light. Any error in HSE06's gap passes into these energies. Stiff modes rule the phonons' mean energy, so the Huang–Rhys factor is a lower bound. In our one test, HSE06 put the emission of C in GaN 0.6 eV too low.", "At a charge of −3 at least one starting structure didn't settle, or rearranged the whole cell, and is left out. Where Nb has a partly filled d or f shell, its levels are less sure, since its starting structures and spins come from semilocal functionals, and a hybrid too can misplace such a shell. That near the conduction-band bottom, and at so high a charge, (0/−2) and (−2/−3) may not lie in the gap at all, given the error of the correction for the cell's size.", "The remaining notes are on the crystal's structure and ground state.", "The ground state's band edges weren't searched for again with spin–orbit coupling, so its gap with that may be too wide."]}, "run_times": {"this_property": ["Our DFT code, r²SCAN single point (40 atoms, 16 k-points): 17 s on 4 vCPUs (AMD EPYC).", "Our DFT code, HSE06 single point with band energies (40 atoms, 18 k-points, bands at 5 k-points): 3.3 min on 32 vCPUs (AMD EPYC).", "Our DFT code, r²SCAN single point with band energies (40 atoms, 32 k-points, bands at 4 k-points): 9 s on 16 vCPUs (AMD EPYC).", "Our DFT code, r²SCAN DFPT Γ-point phonons, permittivity and Born charges with their ground state (40 atoms, 16 k-points, further k-points of its own for the field's response): 2.6 min on 16 vCPUs (AMD EPYC).", "Our DFT code, r²SCAN DFPT Γ-point phonons with their ground state (40 atoms, 72 k-points): 5.9 min on 16 vCPUs (AMD EPYC).", "pydefect, finite-size charge corrections, 68 runs: 2 to 6 s each on 4 vCPUs, summing to 3.0 min.", "Its runs, timed or not, include those on the perfect crystal, and the semilocal search for the defect's structures."]}}